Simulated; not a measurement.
{"formula": "CsCaMnCl5", "space_group": "C2/c", "property": "electric field gradients and quadrupole couplings", "method": {"name": "r²SCAN+U+rVV10 (U = 1.7 eV on Mn)", "program": "dft", "known_error": "In our tests on 74 crystals, none a known magnet or with a U, 83 quadrupole couplings lay typically 10% from the measured ones, but small ones can be far off, and in four salts with nearly degenerate d orbitals Fe's Mössbauer splittings were mostly 1.6 to 3 times too large."}, "notes": ["The gradients are for atoms at rest. Vzz is the tensor's principal value of largest size. A coupling is the size of eQVzz/h, for the isotope's tabulated quadrupole moment Q (Stone, IAEA, INDC(NDS)-0833, 2021). A site's number counts its element's sites in the structure's order.", "The gradients are those of the magnetic state, whose order, uneven filling of the orbitals or slight distortion can give a site a gradient or an asymmetry that the structure's symmetry forbids. Where it makes a site's atoms differ, the largest is given. An NQR line leaves out the hyperfine field of that order, which would split it.", "The remaining notes are on the crystal's structure and ground state.", "In our tests on five chlorides and bromides, the gap in r²SCAN with a U was up to 1.5 eV too narrow.", "r²SCAN+U+rVV10 can choose the wrong magnetic order, or give one to a crystal that really has none."], "caution": "The crystal's structure or ground state is in some doubt; see the notes after the results.", "structure": {"cell": {"a": 9.048, "b": 12.349, "c": 9.78, "beta": 112.01}, "sites": [["Cs", "4e", 0, 0.3455, 0.25], ["Ca", "4a", 0, 0, 0], ["Mn", "4e", 0, 0.6874, 0.25], ["Cl", "4e", 0, 0.0755, 0.25], ["Cl", "8f", 0.1054, 0.2051, 0.6069], ["Cl", "8f", 0.1889, 0.4227, 0.9349]], "relaxed_in": "r²SCAN+U+rVV10 (U = 1.7 eV on Mn)", "starting_structure": "a calculated one from the Alexandria database"}, "values": {"sites": {"Cs": {"Vzz_1e21_V_per_m2": 7.3, "asymmetry": 0.05, "isotope": "133Cs", "quadrupole_coupling_size_MHz": 0.605, "highest_NQR_line_MHz": 0.13}, "Ca": {"Vzz_1e21_V_per_m2": -3.07, "asymmetry": 0.37, "isotope": "43Ca", "quadrupole_coupling_size_MHz": 3.03, "highest_NQR_line_MHz": 0.64}, "Mn": {"Vzz_1e21_V_per_m2": -1.69, "asymmetry": 0.76, "isotope": "55Mn", "quadrupole_coupling_size_MHz": 13.5, "highest_NQR_line_MHz": 3.72}, "Cl1": {"Vzz_1e21_V_per_m2": 2.85, "asymmetry": 0.38, "Vzz_axis": "along c", "isotope": "35Cl", "quadrupole_coupling_size_MHz": 5.63, "highest_NQR_line_MHz": 2.88}, "Cl2": {"Vzz_1e21_V_per_m2": 7.06, "asymmetry": 0.29, "Vzz_axis": "towards a neighbouring Mn", "isotope": "35Cl", "quadrupole_coupling_size_MHz": 13.9, "highest_NQR_line_MHz": 7.07}, "Cl3": {"Vzz_1e21_V_per_m2": 7.57, "asymmetry": 0.17, "Vzz_axis": "towards a neighbouring Mn", "isotope": "35Cl", "quadrupole_coupling_size_MHz": 15.0, "highest_NQR_line_MHz": 7.51}}}, "ground_state": {"method": "r²SCAN+U+rVV10", "program": "dft", "energy_above_hull_meV_per_atom": 73, "magnetic_order": "ferromagnetic", "kind_of_order_is_decided_in_this_method": false}, "notes_on_the_results": {"notes": ["By Löwdin's projections, Cl1's p orbital along the axis of Vzz holds 1.81 electrons, and the two across it 1.87 each on average; Cl2's p orbital along the axis of Vzz holds 1.80 electrons, and the two across it 1.88 each on average; Cl3's p orbital along the axis of Vzz holds 1.80 electrons, and the two across it 1.90 each on average. These counts move charge from anions to cations, so they compare only between sites with like neighbours, and to about 0.03 electron. In our tests an imbalance of under 0.2 electron followed the gradient poorly.", "The remaining notes are on the crystal's structure and ground state.", "The magnetic order is undecided, since the lowest states are too close to rank with confidence.", "The gap depends on the order: in r²SCAN+U+rVV10 and on the same k-points, another state, with opposed spins and no net moment, has a gap that is 0.26 eV wider."]}, "run_times": {"this_property": ["r²SCAN+U+rVV10 single point with electric field gradients (16 atoms, 84 k-points, spin-polarised): 48 s on 16 vCPUs (Intel Xeon).", "r²SCAN+U+rVV10 single point (16 atoms, 84 k-points, spin-polarised): 24 s on 16 vCPUs (AMD EPYC).", "Together these used 19 vCPU-minutes."]}}